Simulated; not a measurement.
{"formula": "C14H30CoN2O16", "space_group": "P-1", "property": "surface energy and band edges", "of": {"face": "(0 1 -1)", "terminations": ["2 H (out of 3 H), with 2 H at 0.21 Å beneath it as cut", "H (out of 3 H), with H at 0.35 Å, O at 0.72 Å, HO2 at 1.02 Å, H2O at 1.23 Å, O at 1.40 Å, H at 1.78 Å, C at 1.90 Å, C2O at 2.05 Å, CoC4 at 2.35 Å, C2O at 2.65 Å, C at 2.80 Å, H at 2.92 Å, O at 3.30 Å, H2O at 3.47 Å, HO2 at 3.68 Å, O at 3.98 Å, H at 4.35 Å, 3 H at 4.72 Å and 2 H at 4.94 Å beneath it as cut"]}, "method": {"name": "r²SCAN+U+rVV10 (U = 2.3 eV on Co) on a slab", "program": "dft"}, "notes": ["The cut shares one plane's atoms unevenly between the two sides, and a face that ends in a whole plane can have very different values.", "The cut breaks 1.4 N–H (1.04 Å) bonds per nm², besides 5.6 H···O (1.68 to 1.92 Å) hydrogen bonds, for the two new faces together.", "The slab's two sides differ, so its energy and stress are their means, and any pair of numbers is in the order of the terminations.", "With a U, the d or f electrons at a face may have several states, and no other was sought.", "The slab is bare and stoichiometric. A learned potential (PET-OMat) chose its cut.", "The remaining notes are on the crystal's structure and ground state.", "In our tests on oxides, the gap in r²SCAN with a U missed measured ones by 0.5 eV on average, and was about as often too wide as too narrow.", "r²SCAN+U+rVV10 can choose the wrong magnetic order, or give one to a crystal that really has none."], "caution": "Some of these results are doubtful; see the notes after them.", "structure": {"cell": {"a": 6.631, "b": 8.567, "c": 9.851, "alpha": 103.53, "beta": 100.2, "gamma": 105.62}, "sites": [["N", "2i", 0.1739, 0.0521, 0.6289], ["H", "2i", -0.0082, 0.1915, 0.7241], ["H", "2i", -0.0126, 0.4636, 0.8991], ["H", "2i", 0.0806, 0.251, 0.5796], ["H", "2i", 0.1266, 0.9638, 0.6829], ["H", "2i", 0.2054, 0.2801, 0.9508], ["H", "2i", 0.2899, 0.8525, 0.0027], ["H", "2i", 0.219, 0.5483, 0.8875], ["H", "2i", 0.2714, 0.0786, 0.4425], ["H", "2i", 0.3148, 0.9056, 0.4978], ["H", "2i", 0.3524, 0.9946, 0.1574], ["H", "2i", 0.3299, 0.7651, 0.1964], ["H", "2i", 0.3264, 0.1384, 0.6897], ["H", "2i", 0.382, 0.5701, 0.4906], ["H", "2i", 0.3661, 0.6122, 0.2497], ["H", "2i", 0.3779, 0.2117, 0.0218], ["Co", "1a", 0, 0, 0], ["C", "2i", 0.0125, 0.1429, 0.6172], ["C", "2i", 0.055, 0.4152, 0.3795], ["C", "2i", 0.1249, 0.3201, 0.2576], ["C", "2i", 0.1627, 0.6235, 0.6162], ["C", "2i", 0.2008, 0.9745, 0.4839], ["C", "2i", 0.2141, 0.5396, 0.4949], ["C", "2i", 0.3452, 0.7503, 0.7392], ["O", "2i", 0.0228, 0.161, 0.2067], ["O", "2i", 0.1293, 0.451, 0.9108], ["O", "2i", 0.2318, 0.8976, 0.0828], ["O", "2i", 0.2408, 0.1752, 0.9472], ["O", "2i", 0.2772, 0.4002, 0.2171], ["O", "2i", 0.3599, 0.7311, 0.864], ["O", "2i", 0.4127, 0.7373, 0.2735], ["O", "2i", 0.4742, 0.8654, 0.7093]], "relaxed_in": "r²SCAN+U+rVV10 (U = 2.3 eV on Co)", "starting_structure": "a measured one from the Crystallography Open Database", "slab": {"atoms": 189, "thickness_A": 21.4, "surface_cell": {"a": 6.63, "b": 11.01, "gamma": 103.6}}}, "values": {"mean_surface_energy_J_per_m2": null, "ionisation_energy_eV": null, "electron_affinity_eV": null}, "ground_state": {"method": "r²SCAN+U+rVV10", "program": "dft", "energy_above_hull_meV_per_atom": 98, "magnetic_order": "ferromagnetic", "kind_of_order_is_decided_in_this_method": false}, "notes_on_the_results": {"notes": ["Those differ slightly, which adds to the error of any difference between the runs, and can by itself fail a check.", "As cut, the slab has an electric field inside, from a polar cut or from charge that passes between its sides, and it wasn't relaxed. Another termination of this face needn't have one. Such a field tilts a slab's levels, and makes its energy depend on its thickness. So its figures are unreliable, and none is given as a value.", "The remaining notes are on the crystal's structure and ground state.", "Its volume ends 5% smaller and its cell's b ends 6% shorter than in the measured structure from which it began. The calculation leaves out thermal and zero-point expansion.", "The lowest calculated mixture of competing phases rests on the fitted energy of Co, with which that metal's compounds are usually off by 0.1 eV for each of its atoms, and seldom by over 0.3. Alloys and other metal-rich compounds of Co are left out in r²SCAN+U+rVV10, and one of them might lower the mixture.", "The magnetic order is undecided, since the lowest states are too close to rank with confidence."], "on_the_method": {"known_error": "None applies, since it gives no value."}}, "run_times": {"this_property": ["The learned potential PET-OMat, first guess at the structure, which DFT may not use (63 atoms): 27 s on 4 vCPUs (AMD EPYC).", "The learned potential PET-OMat, screening and relaxations of candidate slabs, 8 runs: from 10 s (at most 96 atoms) to 43 min (at most 200 atoms, 12 faces) on 16 vCPUs (AMD EPYC), summing to 84 min.", "r²SCAN+U+rVV10 relaxation in a fixed cell, 3 runs (spin-polarised): from 2.0 min (126 atoms, 4 k-points, cell with vacuum, 8 steps) to 3.5 min (63 atoms, 36 k-points, 11 steps) on 16 vCPUs, summing to 8.2 min.", "r²SCAN+U+rVV10 single point, 17 runs (spin-polarised): from 20 s (63 atoms, 24 k-points) to 33 min (189 atoms, 35 k-points, cell with vacuum) on 16 vCPUs, summing to 2.0 h.", "r²SCAN+U+rVV10 single point, 3 runs (spin-polarised, cell with vacuum): from 20 min (189 atoms, 45 k-points) to 51 min (315 atoms, 25 k-points) on 32 vCPUs, summing to 1.9 h.", "r²SCAN+U+rVV10 single point with band energies, 3 runs (spin-polarised): from 15 s (63 atoms, 12 k-points, bands at 1 k-point) to 5.2 min (189 atoms, 9 k-points, bands at 17 k-points, cell with vacuum) on 16 vCPUs, summing to 5.7 min.", "HSE06 single point with band energies (63 atoms, 12 k-points, bands at 4 k-points, spin-polarised): 80 s on 16 vCPUs (AMD EPYC).", "HSE06 single point (126 atoms, 4 k-points, spin-polarised, cell with vacuum): 5.1 min on 16 vCPUs (AMD EPYC).", "r²SCAN+U+rVV10 single point, with its SCF unconverged (189 atoms, 6 k-points, spin-polarised, cell with vacuum): 42 min on 16 vCPUs (AMD EPYC).", "r²SCAN+U+rVV10 single point, with its SCF unconverged, 2 runs (189 atoms, 35 k-points, spin-polarised, cell with vacuum): 1.9 to 2.5 h each on 32 vCPUs (Intel Xeon).", "r²SCAN+U+rVV10 single point (189 atoms, 6 k-points, spin-polarised, cell with vacuum): 37 min on 32 vCPUs (AMD EPYC).", "r²SCAN+U+rVV10 single point, out of memory (189 atoms, 35 k-points, spin-polarised, cell with vacuum): 25 s on 32 vCPUs (AMD EPYC).", "Together these used 294 vCPU-hours.", "These runs were for 7 cuts of its faces together."]}}